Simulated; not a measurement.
{"property": "formation energy of a vacancy, by several methods", "host": "CaO", "host_structure": "rock-salt", "defect": "neutral vacancy of O", "charge": 0, "unpaired_electrons": 0, "definition": "The energy to take one atom of O out of the crystal and into half a free O₂ molecule in its triplet, which each method calculates in a box of 11 Å at Γ, with no empirical correction. The vacancy was relaxed from one slightly shaken start, and no other form or spin was sought. The neutral state needn't be the stable one.", "in_every_method": "The structures are r²SCAN's, in fixed supercells on the host's r²SCAN lattice, and the other methods' values are at those. A method shares the doubts of those that it builds on. There is no zero-point, thermal or spin–orbit term, and the two functionals have no added dispersion term. The values are for supercells with no spin polarisation, and a state with opposite moments on two parts of the defect can be lower.", "check_against_measurements": "The measured energies are few and unsure, and were converted to these references. Those of O vacancies are in MgO, SrO, BaO, Cu₂O and ThO₂, where ThO₂'s is of an ionised vacancy, and the methods agree far better with each other than with MgO's, BaO's and ThO₂'s. Those of F centres are in CsCl, CsBr and CsI.", "methods": [{"method": "r²SCAN", "program": "dft", "how": "Plane-wave PAW DFT at 520 eV, in 216 sites. The structures were relaxed with Γ alone, and the value is from single points with one mean-value k-point.", "known_error": "It missed 5 measured O vacancies by 0.98 eV on average (at worst 1.89 too low), and 3 F centres by 0.27.", "formation_energy_eV": 7.31}, {"method": "HSE06", "program": "dft", "how": "r²SCAN's value, plus the change from r²SCAN to HSE06 in self-consistent single points, in 64 sites at 520 eV with one mean-value k-point.", "known_error": "It missed 5 measured O vacancies by 1.25 eV on average (at worst 2.31 too low), and 3 F centres by 0.53.", "formation_energy_eV": 6.87}, {"method": "RPA+ on r²SCAN's orbitals", "program": "dft", "how": "r²SCAN's value, plus the change from r²SCAN to exact exchange with random-phase correlation and a local short-range correction, evaluated once on r²SCAN's orbitals. That is for the whole cell of 64 sites at 500 eV, without the cores' correlation, at the one k-point (½, ½, 0).", "known_error": "It missed 5 measured O vacancies by 0.90 eV on average (at worst 1.82 too low), and 3 F centres by 0.13.", "formation_energy_eV": 7.22, "each_run_with_its_scf": ["9.6 minutes on 32 vCPUs, with 16 GiB", "9.9 minutes on 32 vCPUs, with 16 GiB", "0.5 minutes on 32 vCPUs, with 3 GiB"]}, {"method": "RPA+ on HSE06's orbitals", "program": "dft", "how": "HSE06's value, plus the change from HSE06 to exact exchange with random-phase correlation and a local short-range correction, evaluated once on HSE06's orbitals. That is for the whole cell of 64 sites at 500 eV, without the cores' correlation, at the one k-point (½, ½, 0).", "known_error": "It missed 5 measured O vacancies by 0.86 eV on average (at worst 1.76 too low), and 3 F centres by 0.12.", "formation_energy_eV": 7.29, "each_run_with_its_scf": ["10.6 minutes on 32 vCPUs, with 18 GiB", "10.8 minutes on 32 vCPUs, with 18 GiB", "1.1 minutes on 32 vCPUs, with 3 GiB"]}, {"method": "CCSD(T) embedded in RPA+", "program": "dft", "how": "The value in RPA+ on HSE06's orbitals, plus the change when coupled cluster with singles, doubles and perturbative triples replaces it for 56 electrons on and around 1 O and 6 Ca in the perfect crystal, and for the same region with its defect, in the same cell and at the same k-point. It keeps about 8 to 11 virtual natural orbitals for each occupied one, with an MP2 correction for more. The rest of the crystal stays in RPA+. The molecule is wholly in CCSD(T).", "known_error": "It missed 5 measured O vacancies by 0.84 eV on average (at worst 1.71 too low), and 3 F centres by 0.05. More virtual orbitals raised MgO's by 0.03 eV, but a Schottky pair's in NaCl by 0.27. No larger region was tried, and it could move a value by tenths of an eV.", "formation_energy_eV": 7.44, "each_run_with_its_scf_and_rpa": ["27.9 minutes on 32 vCPUs, with 29 GiB", "24.8 minutes on 32 vCPUs, with 23 GiB", "1.1 minutes on 32 vCPUs, with 3 GiB", "3.3 minutes on 32 vCPUs, with 8 GiB"]}], "warnings_in_those_runs": {"correlation_precision": "With these settings, the correlated method runs partly below double precision."}, "structures": {"about": "r²SCAN's places in the smaller cell, in Å, of the atoms near the change, in the perfect crystal and then with each defect. A star marks CCSD(T)'s region.", "unit_cell_ang": [[4.794, 0.0, 0.0], [0.0, 4.794, 0.0], [0.0, 0.0, 4.794]], "supercell_ang": [[9.588, 0.0, 0.0], [0.0, 9.588, 0.0], [0.0, 0.0, 9.588]], "atoms": ["O* 0.00 0.00 0.00 → absent", "Ca* -2.40 0.00 0.00 → -2.45 0.00 0.00", "Ca* 0.00 0.00 2.40 → 0.00 0.00 2.45", "Ca* 0.00 2.40 0.00 → 0.00 2.45 0.00", "Ca* 0.00 0.00 -2.40 → 0.00 0.00 -2.45", "Ca* 0.00 -2.40 0.00 → 0.00 -2.45 0.00", "Ca* 2.40 0.00 0.00 → 2.45 0.00 0.00"]}, "run_times": ["r²SCAN relaxation of the crystal, in the DFT code (8 atoms): 11 s on 16 vCPUs (AMD EPYC).", "r²SCAN relaxation, in the DFT code, 3 runs (2 to 215 atoms): 8 to 40 s each on 16 vCPUs (AMD EPYC).", "r²SCAN single point, in the DFT code, 5 runs (2 to 216 atoms): 9 to 64 s each on 16 vCPUs (AMD EPYC).", "HSE06 single point, in the DFT code, 3 runs (2 to 64 atoms): 15 to 36 s each on 16 vCPUs (AMD EPYC).", "RPA+ single point on r²SCAN's orbitals, in the DFT code, 2 runs (63 to 64 atoms): 577 to 597 s each on 32 vCPUs (AMD EPYC).", "RPA+ single point, in the DFT code, 2 runs (2 atoms): 34 to 67 s each on 32 vCPUs (Intel Xeon).", "RPA+ single point on HSE06's orbitals, in the DFT code, 2 runs (63 to 64 atoms): 637 to 647 s each on 32 vCPUs (AMD EPYC).", "CCSD(T) within RPA+ single point on HSE06's orbitals, in the DFT code, 2 runs (63 to 64 atoms): 1,490 to 1,678 s each on 32 vCPUs (AMD EPYC).", "CCSD(T) within RPA+ single point, in the DFT code (2 atoms): 201 s on 32 vCPUs (Intel Xeon)."]}